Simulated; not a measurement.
{"formula": "KAgSe", "space_group": "P6_3/mmc", "property": "band gap", "method": {"name": "HSE06, without phonons or spin–orbit coupling, but for the values that name the coupling", "program": "dft", "known_error": "In our tests on 80 compounds of Cu or Ag, HSE06 missed the measured gap by 0.35 eV on average, and was usually too narrow."}, "values": {"band_gap_eV": 1.13, "gap_type": "direct", "valence_top_at": "Γ", "conduction_bottom_at": "Γ", "least_direct_gap_eV": 1.13, "band_gap_with_spin_orbit_eV": 1.1}, "structure": {"cell": {"a": 4.523, "c": 8.952}, "sites": [["K", "2a", 0, 0, 0], ["Ag", "2c", "1/3", "2/3", 0.25], ["Se", "2d", "1/3", "2/3", 0.75]], "relaxed_in": "r²SCAN+rVV10", "starting_structure": "a calculated one from the Alexandria database"}, "ground_state": {"method": "r²SCAN+rVV10", "program": "dft", "energy_above_hull_meV_per_atom": 0, "band_gap_eV": 0.58, "magnetic_order": "none"}, "notes_on_the_results": {"notes": ["The gap with spin–orbit coupling is HSE06's, less the 0.03 eV that the coupling takes from the gap in r²SCAN on this structure."]}, "run_times": {"this_property": ["HSE06 single point with band energies (6 atoms, 108 k-points, bands at 1 k-point): 30 s on 16 vCPUs (Intel Xeon).", "r²SCAN single point, 2 runs (6 atoms): 5 s (75 k-points) and 9 s (320 k-points) on 4 vCPUs (Intel Xeon).", "r²SCAN single point with band energies, 2 runs (6 atoms, 196 k-points): 8 s (bands at 3 k-points) and 16 s (bands at 76 k-points) on 4 vCPUs (Intel Xeon).", "r²SCAN+SOC single point with band energies (6 atoms, 108 k-points, with a search for the band edges over many further k-points): 11 s on 16 vCPUs (Intel Xeon).", "Together these used 13 vCPU-minutes.", "Of these, the runs added for a study of the band edges with spin–orbit coupling (methods run: r²SCAN, r²SCAN+SOC) used 5.5 vCPU-minutes.", "A calculation may also rest on runs that weren't added for it."]}}